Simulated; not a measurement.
{"formula": "Na3CmF8", "space_group": "I4/mmm", "property": "optical response and colour of a metal", "method": {"name": "r²SCAN", "program": "dft", "known_error": "In our tests on 21 metals, its reflectance near 633 nm missed the measured one by 4 percentage points in the median, but by 19 to 28 in copper, TiN and AuAl₂, and in an earlier test by 38 in VN."}, "notes": ["The spectrum is that of independent particles, without local fields or spin–orbit coupling. The free electrons' damping isn't calculated, but taken as 0.1 eV. The transitions between bands are smeared by 0.1 eV, and their lifetimes, which would smooth peaks and dips, are left out.", "A reflectance is a flat surface's at normal incidence, and the colour is that of its mirror reflection in daylight. They and ε are means over polarisations. The film is free-standing and has that mean ε, and the sunlight is AM1.5G. The sphere is far smaller than the wavelength, and a value for a range is a mean over photon energy.", "These are the figures of the magnetic order that is given, and can change much with that order. The plasma energy and colour can be far off if the moments are false. Correlation, which makes the electrons of a narrow f band heavier, is left out, so the real plasma energies are probably lower. r²SCAN misplaces the f levels of Cm, so the transitions from or to them are unreliable.", "The lowest plasmon is taken as the first energy at which ε₁ rises through zero with an ε₂ under 2, or under 5 if that zero is sharp. The strongest peak of energy loss can lie far higher.", "The remaining notes are on the crystal's structure and ground state.", "Nearly all the compounds of Cm from which the hull is built are copies of like elements' compounds, so a missing competing phase is likelier than usual.", "A partly filled 5f shell has several states in r²SCAN, and a calculation can end in one that is up to 0.1 eV per atom above the lowest, with another gap and another ranking of the magnetic orders.", "The ground state's moments on curium are the spins alone, without the orbital moments that spin–orbit coupling brings. The real moments on curium, and their order, may be quite different, or they may vanish.", "r²SCAN can choose the wrong magnetic order in a metal."], "caution": "The crystal's structure or ground state is in some doubt; see the notes after the results.", "structure": {"cell": {"a": 5.358, "c": 10.841}, "sites": [["Na", "2a", 0, 0, 0], ["Na", "4d", 0, 0.5, 0.25], ["Cm", "2b", 0, 0, 0.5], ["F", "16m", 0.2355, 0.2355, 0.3818]], "relaxed_in": "r²SCAN", "starting_structure": "a calculated one, made by putting other elements into a structure from the Materials Project or the Crystallography Open Database, with its cell estimated from like compounds, by learned potentials and a fit to DFT's volumes"}, "values": {"unscreened_plasma_energy_of_free_electrons_eV": 1.06, "least_unscreened_plasma_energy_over_polarisations_eV": 0.16, "polarisation_of_plasmon_and_onset": "across c", "lowest_plasmon_eV": 0.67, "interband_onset_eV": null, "width_of_clear_window_above_plasmon_eV": 0.05, "reflectance_percent": {"450 nm": 9, "550 nm": 8, "633 nm": 6, "650 nm": 5}, "permittivity_at_633_nm": {"ε1": 2.5, "ε2": 0.71}, "interband_ε2": {"0.5 eV": 0.55, "0.75 eV": 2.8, "1 eV": 2.7, "1.25 eV": 1.3, "1.5 eV": 0.79, "2 eV": 0.82, "3 eV": 1.3, "5 eV": 0.68}, "colour_CIELAB": {"L*": 32, "a*": 2, "b*": -4, "C*": 5}, "sunlight_absorbed_by_an_opaque_piece_percent": 90, "daylight_through_a_10_nm_film_percent": 88, "width_of_hyperbolic_range_eV": 0.31, "absorption_of_a_small_sphere_in_water_um2_per_um3": {"400 to 700 nm": 7.8, "700 to 1350 nm": 7.2}, "mean_interband_ε2_from_800_to_2500_nm": 1.8}, "ground_state": {"method": "r²SCAN", "program": "dft", "energy_above_hull_meV_per_atom": 0, "magnetic_order": "ferromagnetic", "kind_of_order_is_decided_in_this_method": false}, "notes_on_the_results": {"notes": ["The free electrons' plasma energy is 1.06 eV (1.3 across c and 0.2 along c). The plasmon is given for light polarised across c, where the crystal conducts best. With the transitions between bands, the lowest plasmon lies at 0.67 eV, where that polarisation's ε₁ rises through zero and ε₂, with the free electrons' part, is 1.3. By axis, the lowest plasmons are: 0.67 eV across c and none under 8 eV (a zero at 0.92 eV is too damped) along c.", "Up to 8 eV, the mean ε₂ of the transitions between bands has 5 peaks, of which the lowest in energy and the most prominent are 3.7 at 0.9 eV, 1.5 at 3.1 eV, 2.7 at 3.7 eV and 1.4 at 6.5 eV. For light polarised across c, the ε₂ of the transitions between bands is already over 1 at 0.3 eV, the lowest energy that is looked at, so no onset is given. But it falls under 1 higher up. Counting only energies below 5 eV, it stays there longest from 1.21 eV, and that stretch ends at 1.55 eV. It stays under 1 from the plasmon up to 0.72 eV, which is a clear window of 0.05 eV, less than the transitions are smeared by.", "At 633 nm, depending on the polarisation, it reflects 4% across c and 10% along c, a contrast of 5 points by the unrounded values.", "Between 0.5 and 5 eV, a small sphere of it in water absorbs with its most prominent peak at 4.32 eV, where its cross-section for each volume is 34 μm² per μm³ and ε is 0.63 + 1.9i for the polarisation that absorbs most. The sphere's plasmon needs ε₁ near −3.5 and a small ε₂.", "From 0.3 eV, the lowest energy that is looked at, to 0.61 eV the crystal is hyperbolic: ε₁ is negative for one polarisation and positive for another, and in both larger in size than ε₂. The loss matters least at 0.44 eV, where ε is −7.1 + 2.8i across c and 4.8 + 0.66i along c. Its upper end is set by the negative ε₁, and just beyond it ε is −0.99 + 1.2i across c.", "The remaining notes are on the crystal's structure and ground state.", "The magnetic order is undecided, since the lowest states are too close to rank with confidence.", "The ground state's Fermi level lies about 0.2 eV below a gap of about 0.6 eV, with 1 hole between them for every 12 atoms. r²SCAN puts the filled 5f levels of curium too high and the empty ones too low, which can close a gap, and then makes its magnetic order unreliable. Such salts are usually insulators, so the real crystal may well have a gap."]}, "run_times": {"this_property": ["r²SCAN single point with independent-particle optics (12 atoms, 1,024 k-points, 62 empty bands, k·p interpolation between the k-points, spin-polarised): 11 min on 16 vCPUs (Intel Xeon)."]}}